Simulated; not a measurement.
{"formula": "Cs2Rb4Zn2O5", "space_group": "C2/m", "property": "band gap", "method": {"name": "HSE06, without phonons or spin–orbit coupling, but for the values that name the coupling", "program": "dft", "known_error": "In our tests on 31 oxides and halides of Zn, Cd, Ga, In, Ge, Sn or Sb, HSE06's gap was nearly always narrower than the measured one, by 0.55 eV on average."}, "notes": ["Coordinates of k are in the reciprocal axes of the conventional cell."], "values": {"band_gap_eV": 2.99, "gap_type": "indirect", "valence_top_at": "zone-boundary point k = (0, 1, 0)", "conduction_bottom_at": "Γ", "least_direct_gap_eV": 3.09, "least_direct_gap_at": "Γ", "band_gap_with_spin_orbit_eV": 2.99}, "structure": {"cell": {"a": 7.1, "b": 12.056, "c": 6.986, "beta": 91.29}, "sites": [["Cs", "4i", 0.3386, 0, 0.6986], ["Rb", "4g", 0, 0.232, 0], ["Rb", "4h", 0, 0.2206, 0.5], ["Zn", "4i", 0.2007, 0, 0.1897], ["O", "2a", 0, 0, 0], ["O", "8j", 0.2025, 0.3632, 0.7279]], "relaxed_in": "r²SCAN", "starting_structure": "a calculated one from the Open Quantum Materials Database"}, "ground_state": {"method": "r²SCAN", "program": "dft", "energy_above_hull_meV_per_atom": 0, "band_gap_eV": 2.07, "magnetic_order": "none"}, "notes_on_the_results": {"notes": ["Spin–orbit coupling doesn't change the gap in r²SCAN on this structure, and so is taken not to change HSE06's.", "The remaining notes are on the crystal's structure and ground state.", "The crystal's relaxation began in space group Cm with 13 atoms in the primitive cell, and ended within 0.03 Å of the higher symmetry of space group C2/m."]}, "run_times": {"this_property": ["HSE06 single point with band energies (13 atoms, 36 k-points, bands at 4 k-points): 39 s on 16 vCPUs (Intel Xeon).", "r²SCAN+SOC single point with band energies (13 atoms, 32 k-points, with a search for the band edges over many further k-points): 46 s on 16 vCPUs (Intel Xeon).", "Together these used 23 vCPU-minutes.", "Of these, the runs added for a study of the band edges with spin–orbit coupling (methods run: r²SCAN+SOC) used 12 vCPU-minutes.", "A calculation may also rest on runs that weren't added for it."]}}